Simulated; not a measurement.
{"material": "ScRh on N-terminated diamond(001)", "family": "contacts to diamond", "design": {"semiconductor": "diamond", "face": "(001)", "contact": "ScRh", "termination": "N"}, "name": "ScRh on N-terminated diamond(001)", "semiconductor": "diamond", "semiconductor_face": "(001)", "contact": "ScRh", "contact_structure": "relaxed from COD 2310892", "contact_space_group": "Pm-3m", "spin": "none, so any magnetic order is left out", "terminating_element": "N", "segregated_element": null, "method": "Periodic cells of alternating semiconductor and contact, each with two interfaces and its own orientation of the contact, which takes the strain. The learned potential PET-MAD chose each cell's endings and arrangement. Our DFT code then relaxed all but the semiconductor's middle in r²SCAN (PAW, 480 eV). A barrier joins r²SCAN's Fermi level to the bulk's HSE06 band edges through the electrostatic potential in that middle, with spin–orbit coupling in the valence edge. It and the interface energy are means of the cell's two interfaces. The interface energy is against the bulk semiconductor and the strained contact, whose strain energy is the learned potential's, at the chemical potentials given, which are in the middle of any range that is left free, and against the pure element for any added atoms. That with no reservoir has each cell at the potentials that favour it least, of those that the two crystals allow. A relaxation has settled once its forces are under 0.12 eV/Å and the next step promises under 0.03 eV, or once they are under 0.35 eV/Å and two steps have gained under 0.03 eV.", "check_against_measurements": {"summary": "This method failed its comparison with measurements on such contacts. Against published hole barriers of 38 contacts on bare or terminated diamond, it was 0.62 eV off (root mean square), and 0.31 eV too high on average. The difference between two contacts or terminations was 0.66 eV off, which ties with the 0.67 eV of predicting none. Compounds and interface energies are unchecked. That comparison came before terminated faces were made to keep their order, and a rerun of most of those cases was no better. The calculated gap is 5.30 eV, against a measured 5.47 (as quoted by Baumann and Nemanich, Journal of Applied Physics 83, 2072, 1998). So these values are this method's, and aren't known to be a real contact's.", "properties": {}}, "notes": ["with one cell, the barrier is that of the arrangement found, and another search could give a different one", "every interface is clean and at 0 K; the search lets the outer 3 to 4 Å of each crystal mix, which for a reactive metal can take up most or all of the contact, as that may be only 11 Å thick", "the search is short and can miss the lowest arrangement, and the barriers have no image lowering or band bending", "the k-mesh is shifted to leave out the zone's centre, so states at a band's very edge aren't sampled; a negative barrier means that the Fermi level lies in the band, and its size is rough", "VASP supplied the band edges' small steps from the k-mesh to the true extrema, and the spin–orbit shift", "each face has one terminating atom for each of its outer atoms, and the search favoured arrangements that keep that layer on it under the contact"], "electron_barrier_eV": 3.33, "hole_barrier_eV": 1.97, "hse06_band_gap_eV": 5.3, "interface_energy_J_per_m2": 1.68, "interface_energy_with_no_reservoir_J_per_m2": 2.55, "values_are": "means over the cells", "cells_without_a_result": 0, "barrier_standard_error_eV": 0.17, "barrier_standard_error_is": "from the 0.17 eV by which such a contact's cells usually scatter", "chemical_potentials_against_the_elements_eV": {"C": 0.0, "Sc": -1.09, "Rh": -1.09}, "cells": [{"contact_face": "(100)", "contact_strains_percent": [-0.8, -0.8], "area_angstrom2": 50.7, "formula": "C144N16Rh20Sc25", "electron_barrier_eV": 3.33, "hole_barrier_eV": 1.97, "interface_energy_J_per_m2": 1.68, "k_mesh": [4, 4, 1], "largest_force_eV_per_angstrom": 0.2, "relaxation_settled": true, "thickest_mixed_layer_angstrom": 0.0, "contact_atoms": 45, "contact_atoms_over_3.6_angstrom_from_the_semiconductors": 35, "structure_from_the_learned_potential": {"lattice_angstrom": [[5.035, 5.035, 0.0], [-5.035, 5.035, 0.0], [-2.833, -2.043, 33.369]], "species": ["Sc", "Sc", "Sc", "Sc", "Sc", "Rh", "Rh", "Rh", "Rh", "Rh", "Sc", "Sc", "Sc", "Sc", "Sc", "N", "N", "N", "N", "N", "N", "N", "N", "C", "C", "C", "C", "C", "C", "C", "C", "C", "C", "C", "C", "C", "C", "C", "C", "C", "C", "C", "C", "C", "C", "C", "C", "C", "C", "C", "C", "C", "C", "C", "C", "C", "C", "C", "C", "C", "C", "C", "C", "C", "C", "C", "C", "C", "C", "C", "C", "C", "C", "C", "C", "C", "C", "C", "C", "C", "C", "C", "C", "C", "C", "C", "C", "C", "C", "C", "C", "C", "C", "C", "C", "C", "C", "C", "C", "C", "C", "C", "C", "C", "C", "C", "C", "C", "C", "C", "C", "C", "C", "C", "C", "C", "C", "C", "C", "C", "C", "C", "C", "C", "C", "C", "C", "C", "C", "C", "C", "C", "C", "C", "C", "C", "C", "C", "C", "C", "C", "C", "C", "C", "C", "C", "C", "C", "C", "C", "C", "C", "C", "C", "C", "C", "C", "C", "C", "C", "C", "C", "C", "C", "C", "C", "C", "N", "N", "N", "N", "N", "N", "N", "N", "Sc", "Sc", "Sc", "Sc", "Sc", "Rh", "Rh", "Rh", "Rh", "Rh", "Sc", "Sc", "Sc", "Sc", "Sc", "Rh", "Rh", "Rh", "Rh", "Rh", "Sc", "Sc", "Sc", "Sc", "Sc", "Rh", "Rh", "Rh", "Rh", "Rh"], "cartesian_positions_angstrom": [[2.464, 3.727, -13.887], [-3.582, 5.743, -13.881], [-1.564, 1.719, -13.883], [-0.544, 4.737, -13.85], [0.436, 7.76, -13.843], [-2.575, 3.735, -12.338], [1.464, 5.722, -12.269], [-1.577, 6.771, -12.266], [0.44, 2.709, -12.259], [4.478, 4.763, -12.258], [2.475, 3.724, -10.648], [-3.492, 5.582, -10.626], [-1.697, 1.879, -10.631], [-0.37, 4.775, -10.357], [0.276, 7.741, -10.313], [-1.289, 6.224, -8.904], [1.308, 6.372, -8.901], [1.242, 3.856, -8.882], [-1.261, 8.739, -8.884], [-3.785, 3.859, -8.848], [-1.262, 3.693, -8.838], [1.223, 1.314, -8.791], [3.81, 6.246, -8.79], [1.273, 5.073, -8.039], [3.8, 5.008, -8.025], [-1.282, 7.523, -8.04], [1.232, 2.55, -8.027], [-1.268, 5.007, -8.013], [1.273, 7.586, -8.011], [-3.784, 5.066, -7.998], [-1.248, 2.49, -7.993], [2.524, 5.029, -7.122], [0.005, 5.044, -7.118], [-0.008, 7.554, -7.125], [2.503, 2.521, -7.123], [-2.522, 5.029, -7.108], [2.526, 7.56, -7.102], [-0.001, 10.057, -7.1], [0.004, 2.533, -7.096], [-2.522, 6.292, -6.238], [2.518, 3.774, -6.229], [-0.0, 6.301, -6.243], [-2.515, 3.776, -6.218], [-0.0, 8.808, -6.224], [2.52, 6.295, -6.236], [0.003, 1.259, -6.23], [0.007, 3.783, -6.221], [1.26, 3.774, -5.328], [-3.777, 6.286, -5.34], [-1.258, 1.26, -5.341], [-1.256, 3.787, -5.331], [-1.256, 8.814, -5.336], [1.26, 6.287, -5.347], [-1.261, 6.3, -5.345], [1.258, 8.803, -5.33], [-1.258, 5.044, -4.447], [1.26, 7.545, -4.448], [1.262, 5.037, -4.449], [3.775, 5.04, -4.45], [-3.777, 5.03, -4.446], [-1.261, 7.552, -4.451], [-1.257, 2.518, -4.45], [1.261, 2.509, -4.449], [0.0, 0.0, -3.561], [0.0, 2.518, -3.561], [-2.518, 2.518, -3.561], [-2.518, 5.036, -3.561], [2.518, 2.518, -3.561], [2.518, 5.036, -3.561], [0.0, 5.036, -3.561], [0.0, 7.553, -3.561], [0.0, 1.259, -2.67], [0.0, 3.777, -2.67], [-2.518, 3.777, -2.67], [-2.518, 6.294, -2.67], [2.518, 3.777, -2.67], [2.518, 6.294, -2.67], [0.0, 6.294, -2.67], [0.0, 8.812, -2.67], [-3.777, 3.777, -1.78], [1.259, 1.259, -1.78], [-1.259, 1.259, -1.78], [-1.259, 3.777, -1.78], [-1.259, 6.294, -1.78], [3.777, 3.777, -1.78], [1.259, 3.777, -1.78], [1.259, 6.294, -1.78], [-3.777, 5.036, -0.89], [1.259, 2.518, -0.89], [-1.259, 2.518, -0.89], [-1.259, 5.036, -0.89], [-1.259, 7.553, -0.89], [3.777, 5.036, -0.89], [1.259, 5.036, -0.89], [1.259, 7.553, -0.89], [-2.518, 2.518, 0.0], [-2.518, 5.036, 0.0], [0.0, 0.0, 0.0], [0.0, 2.518, 0.0], [0.0, 5.036, 0.0], [0.0, 7.553, 0.0], [2.518, 2.518, 0.0], [2.518, 5.036, 0.0], [-2.518, 3.777, 0.89], [-2.518, 6.294, 0.89], [0.0, 1.259, 0.89], [0.0, 3.777, 0.89], [0.0, 6.294, 0.89], [0.0, 8.812, 0.89], [2.518, 3.777, 0.89], [2.518, 6.294, 0.89], [-1.259, 1.259, 1.78], [-1.259, 3.777, 1.78], [-3.777, 3.777, 1.78], [1.259, 1.259, 1.78], [1.259, 3.777, 1.78], [1.259, 6.294, 1.78], [-1.259, 6.294, 1.78], [3.777, 3.777, 1.78], [-1.259, 2.518, 2.67], [-1.259, 5.036, 2.67], [-3.777, 5.036, 2.67], [1.259, 2.518, 2.67], [1.259, 5.036, 2.67], [1.259, 7.553, 2.67], [-1.259, 7.553, 2.67], [3.777, 5.036, 2.67], [0.0, 0.0, 3.561], [0.0, 2.518, 3.561], [-2.518, 2.518, 3.561], [-2.518, 5.036, 3.561], [2.518, 2.518, 3.561], [2.518, 5.036, 3.561], [0.0, 5.036, 3.561], [0.0, 7.553, 3.561], [2.514, 6.29, 4.448], [-0.004, 8.813, 4.445], [-0.009, 1.262, 4.448], [-2.524, 3.77, 4.448], [2.518, 3.775, 4.448], [-2.521, 6.291, 4.448], [0.006, 3.783, 4.449], [-0.004, 6.301, 4.452], [1.251, 1.264, 5.334], [-3.787, 3.775, 5.341], [-1.259, 3.771, 5.326], [1.267, 3.785, 5.338], [-1.267, 1.254, 5.346], [1.256, 6.289, 5.346], [-1.258, 8.822, 5.35], [-1.265, 6.303, 5.346], [1.258, 2.531, 6.211], [-1.259, 2.52, 6.214], [-3.778, 5.032, 6.214], [1.251, 7.547, 6.224], [-1.266, 5.034, 6.214], [-1.267, 7.562, 6.233], [3.782, 5.038, 6.252], [1.26, 5.043, 6.244], [0.004, 2.49, 7.104], [-2.525, 5.067, 7.119], [-2.51, 2.554, 7.122], [-0.016, 5.006, 7.13], [2.492, 2.551, 7.136], [0.026, 10.046, 7.144], [-0.018, 7.527, 7.148], [2.528, 5.069, 7.162], [0.041, 1.213, 7.905], [-2.545, 6.356, 7.907], [-0.012, 3.691, 7.944], [-2.529, 3.854, 7.967], [-0.013, 8.742, 7.995], [2.487, 3.85, 7.997], [2.572, 6.374, 8.005], [-0.024, 6.229, 8.012], [1.481, 7.7, 9.395], [0.824, 4.732, 9.501], [-0.52, 1.826, 9.745], [-2.327, 5.548, 9.74], [-1.347, 8.71, 9.76], [1.635, 2.673, 11.376], [-4.399, 4.727, 11.375], [-0.38, 6.728, 11.38], [2.664, 5.678, 11.386], [-1.373, 3.701, 11.45], [1.635, 7.725, 12.951], [0.654, 4.703, 12.967], [-0.367, 1.686, 12.997], [-2.385, 5.708, 12.998], [3.662, 3.689, 13.001], [-1.379, 3.698, 14.636], [2.648, 5.716, 14.636], [1.644, 2.691, 14.636], [-4.399, 4.702, 14.633], [-0.366, 6.715, 14.639], [1.645, 7.726, 16.239], [0.636, 4.705, 16.237], [-0.371, 1.684, 16.24], [3.66, 3.698, 16.244], [-2.381, 5.712, 16.249], [-1.381, 3.704, 17.848], [2.65, 5.716, 17.85], [1.642, 2.691, 17.851], [-4.396, 4.703, 17.846], [-0.371, 6.722, 17.85]]}, "structure_relaxed_in_r2scan": {"lattice_angstrom": [[5.035, 5.035, 0.0], [-5.035, 5.035, 0.0], [-2.842, -2.071, 33.397]], "species": ["Sc", "Sc", "Sc", "Sc", "Sc", "Rh", "Rh", "Rh", "Rh", "Rh", "Sc", "Sc", "Sc", "Sc", "Sc", "N", "N", "N", "N", "N", "N", "N", "N", "C", "C", "C", "C", "C", "C", "C", "C", "C", "C", "C", "C", "C", "C", "C", "C", "C", "C", "C", "C", "C", "C", "C", "C", "C", "C", "C", "C", "C", "C", "C", "C", "C", "C", "C", "C", "C", "C", "C", "C", "C", "C", "C", "C", "C", "C", "C", "C", "C", "C", "C", "C", "C", "C", "C", "C", "C", "C", "C", "C", "C", "C", "C", "C", "C", "C", "C", "C", "C", "C", "C", "C", "C", "C", "C", "C", "C", "C", "C", "C", "C", "C", "C", "C", "C", "C", "C", "C", "C", "C", "C", "C", "C", "C", "C", "C", "C", "C", "C", "C", "C", "C", "C", "C", "C", "C", "C", "C", "C", "C", "C", "C", "C", "C", "C", "C", "C", "C", "C", "C", "C", "C", "C", "C", "C", "C", "C", "C", "C", "C", "C", "C", "C", "C", "C", "C", "C", "C", "C", "C", "C", "C", "C", "C", "N", "N", "N", "N", "N", "N", "N", "N", "Sc", "Sc", "Sc", "Sc", "Sc", "Rh", "Rh", "Rh", "Rh", "Rh", "Sc", "Sc", "Sc", "Sc", "Sc", "Rh", "Rh", "Rh", "Rh", "Rh", "Sc", "Sc", "Sc", "Sc", "Sc", "Rh", "Rh", "Rh", "Rh", "Rh"], "cartesian_positions_angstrom": [[2.412, 3.692, -13.893], [-3.635, 5.713, -13.904], [-1.615, 1.686, -13.907], [-0.594, 4.703, -13.848], [0.38, 7.731, -13.818], [-2.618, 3.704, -12.35], [1.416, 5.699, -12.294], [-1.621, 6.724, -12.281], [0.398, 2.677, -12.279], [4.42, 4.727, -12.284], [2.443, 3.691, -10.643], [-3.565, 5.573, -10.689], [-1.767, 1.825, -10.675], [-0.392, 4.718, -10.425], [0.209, 7.715, -10.305], [-1.277, 6.248, -8.892], [1.304, 6.352, -8.894], [1.219, 3.826, -8.891], [-1.25, 8.755, -8.892], [-3.773, 3.818, -8.853], [-1.276, 3.73, -8.834], [1.234, 1.281, -8.799], [3.816, 6.272, -8.799], [1.267, 5.062, -8.053], [3.795, 5.02, -8.041], [-1.274, 7.525, -8.039], [1.235, 2.532, -8.038], [-1.271, 5.018, -8.018], [1.278, 7.573, -8.016], [-3.782, 5.052, -8.008], [-1.251, 2.502, -8.001], [2.524, 5.036, -7.137], [0.004, 5.044, -7.125], [-0.001, 7.547, -7.121], [2.505, 2.518, -7.13], [-2.523, 5.036, -7.111], [2.525, 7.553, -7.106], [-0.001, 10.061, -7.112], [0.002, 2.525, -7.107], [-2.521, 6.295, -6.234], [2.518, 3.778, -6.245], [-0.0, 6.295, -6.233], [-2.515, 3.778, -6.227], [-0.0, 8.808, -6.234], [2.517, 6.292, -6.234], [-0.0, 1.258, -6.228], [0.007, 3.782, -6.233], [1.262, 3.777, -5.342], [-3.776, 6.291, -5.337], [-1.26, 1.258, -5.339], [-1.254, 3.783, -5.338], [-1.259, 8.812, -5.345], [1.259, 6.289, -5.339], [-1.261, 6.3, -5.34], [1.258, 8.807, -5.338], [-1.259, 5.039, -4.451], [1.26, 7.55, -4.452], [1.26, 5.033, -4.451], [3.776, 5.034, -4.453], [-3.777, 5.032, -4.451], [-1.26, 7.557, -4.452], [-1.258, 2.52, -4.453], [1.259, 2.517, -4.453], [0.0, 0.0, -3.561], [0.0, 2.518, -3.561], [-2.518, 2.518, -3.561], [-2.518, 5.036, -3.561], [2.518, 2.518, -3.561], [2.518, 5.036, -3.561], [0.0, 5.036, -3.561], [0.0, 7.553, -3.561], [0.0, 1.259, -2.67], [0.0, 3.777, -2.67], [-2.518, 3.777, -2.67], [-2.518, 6.294, -2.67], [2.518, 3.777, -2.67], [2.518, 6.294, -2.67], [0.0, 6.294, -2.67], [0.0, 8.812, -2.67], [-3.777, 3.777, -1.78], [1.259, 1.259, -1.78], [-1.259, 1.259, -1.78], [-1.259, 3.777, -1.78], [-1.259, 6.294, -1.78], [3.777, 3.777, -1.78], [1.259, 3.777, -1.78], [1.259, 6.294, -1.78], [-3.777, 5.036, -0.89], [1.259, 2.518, -0.89], [-1.259, 2.518, -0.89], [-1.259, 5.036, -0.89], [-1.259, 7.553, -0.89], [3.777, 5.036, -0.89], [1.259, 5.036, -0.89], [1.259, 7.553, -0.89], [-2.518, 2.518, 0.0], [-2.518, 5.036, 0.0], [0.0, 0.0, 0.0], [0.0, 2.518, 0.0], [0.0, 5.036, 0.0], [0.0, 7.553, 0.0], [2.518, 2.518, 0.0], [2.518, 5.036, 0.0], [-2.518, 3.777, 0.89], [-2.518, 6.294, 0.89], [0.0, 1.259, 0.89], [0.0, 3.777, 0.89], [0.0, 6.294, 0.89], [0.0, 8.812, 0.89], [2.518, 3.777, 0.89], [2.518, 6.294, 0.89], [-1.259, 1.259, 1.78], [-1.259, 3.777, 1.78], [-3.777, 3.777, 1.78], [1.259, 1.259, 1.78], [1.259, 3.777, 1.78], [1.259, 6.294, 1.78], [-1.259, 6.294, 1.78], [3.777, 3.777, 1.78], [-1.259, 2.518, 2.67], [-1.259, 5.036, 2.67], [-3.777, 5.036, 2.67], [1.259, 2.518, 2.67], [1.259, 5.036, 2.67], [1.259, 7.553, 2.67], [-1.259, 7.553, 2.67], [3.777, 5.036, 2.67], [0.0, 0.0, 3.561], [0.0, 2.518, 3.561], [-2.518, 2.518, 3.561], [-2.518, 5.036, 3.561], [2.518, 2.518, 3.561], [2.518, 5.036, 3.561], [0.0, 5.036, 3.561], [0.0, 7.553, 3.561], [2.518, 6.291, 4.45], [-0.001, 8.812, 4.45], [-0.005, 1.258, 4.448], [-2.52, 3.776, 4.447], [2.522, 3.778, 4.451], [-2.518, 6.292, 4.448], [0.005, 3.78, 4.448], [-0.006, 6.297, 4.45], [1.256, 1.257, 5.336], [-3.78, 3.773, 5.342], [-1.256, 3.776, 5.335], [1.267, 3.783, 5.343], [-1.261, 1.256, 5.346], [1.257, 6.293, 5.343], [-1.258, 8.815, 5.354], [-1.266, 6.296, 5.347], [1.259, 2.524, 6.214], [-1.252, 2.518, 6.216], [-3.774, 5.024, 6.221], [1.26, 7.549, 6.227], [-1.263, 5.036, 6.221], [-1.269, 7.556, 6.239], [3.78, 5.034, 6.25], [1.263, 5.045, 6.237], [0.009, 2.501, 7.112], [-2.52, 5.052, 7.12], [-2.498, 2.538, 7.126], [-0.011, 5.02, 7.131], [2.492, 2.527, 7.144], [0.02, 10.057, 7.15], [-0.013, 7.528, 7.146], [2.522, 5.064, 7.168], [0.046, 1.235, 7.917], [-2.537, 6.315, 7.915], [-0.02, 3.731, 7.937], [-2.522, 3.814, 7.969], [-0.001, 8.757, 8.002], [2.468, 3.821, 7.996], [2.571, 6.357, 8.007], [-0.01, 6.255, 8.004], [1.41, 7.648, 9.384], [0.79, 4.645, 9.6], [-0.621, 1.759, 9.775], [-2.436, 5.524, 9.803], [-1.388, 8.663, 9.751], [1.579, 2.619, 11.392], [-4.473, 4.668, 11.403], [-0.443, 6.657, 11.389], [2.596, 5.636, 11.413], [-1.445, 3.649, 11.455], [1.56, 7.667, 12.932], [0.582, 4.64, 12.966], [-0.437, 1.628, 13.012], [-2.456, 5.654, 13.026], [3.593, 3.632, 13.006], [-1.443, 3.643, 14.649], [2.585, 5.662, 14.641], [1.584, 2.633, 14.652], [-4.461, 4.646, 14.648], [-0.429, 6.656, 14.643], [1.586, 7.672, 16.247], [0.578, 4.651, 16.24], [-0.43, 1.63, 16.257], [3.602, 3.646, 16.252], [-2.442, 5.658, 16.281], [-1.44, 3.649, 17.868], [2.592, 5.658, 17.857], [1.583, 2.635, 17.862], [-4.452, 4.642, 17.867], [-0.429, 6.666, 17.861]]}}], "notes_on_the_results": {"notes": ["the search could add or remove atoms at the chemical potentials given, as if from a reservoir, and the interface energy includes what that gained; had the two crystals been their only source, with pure elements left over, the same cells would give 2.55 J/m², or less if those elements reacted in turn"]}, "run_times": ["structure search with the learned potential PET-MAD (205 atoms): 2,097 s on 16 vCPUs (AMD EPYC).", "r²SCAN relaxation in our DFT code (205 atoms): 414 s on 16 vCPUs (AMD EPYC).", "r²SCAN single point in our DFT code (205 atoms): 761 s on 16 vCPUs (Intel Xeon)."]}